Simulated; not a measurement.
{"formula": "Sr2RuAuN", "space_group": "P4/mmm", "property": "plasma frequency and Fermi velocity", "method": {"name": "r²SCAN", "program": "The DFT code and BoltzTraP2 26.3.1", "known_error": "In our tests on 28 metals, its plasma frequencies missed the measured ones by 13% in the median and were mostly too high, most of all in the magnets Fe and FeSn, at 1.7 and 2.6 times the measured."}, "notes": ["BoltzTraP2 interpolated the bands from 184 irreducible k-points. The sums over the Fermi surface are at 300 K, without spin–orbit coupling. The plasma frequency is Drude's, unscreened. All electrons are taken to have one mean free path λ, which isn't calculated. Correlations that make electrons heavier are left out."], "values": {"plasma_frequency_eV": 4.53, "rms_fermi_velocity_1e5_m_per_s": 7.29, "resistivity_times_mean_free_path_1e-16_ohm_m2": 17.9, "lowest_plasma_frequency_eV": 2.46, "highest_plasma_frequency_eV": 7.04, "resistivity_times_mean_free_path_along_best_axis_1e-16_ohm_m2": 7.57, "resistivity_times_mean_free_path_along_worst_axis_1e-16_ohm_m2": 56.0}, "structure": {"cell": {"a": 5.397, "c": 3.776}, "sites": [["Sr", "2e", 0, 0.5, 0.5], ["Ru", "1a", 0, 0, 0], ["Au", "1c", 0.5, 0.5, 0], ["N", "1b", 0, 0, 0.5]], "relaxed_in": "r²SCAN", "starting_structure": "a calculated one from the Alexandria database"}, "ground_state": {"method": "r²SCAN", "program": "dft", "energy_above_hull_meV_per_atom": 42, "magnetic_order": "none"}, "notes_on_the_results": {"notes": ["The plasma frequency is 2.46 eV in the ab plane and 7.04 along c, with a root mean square of 4.53. On their own k-mesh, these sums have 0.33 states per eV and atom at the Fermi level.", "The resistivity times λ is 56.0 × 10⁻¹⁶ Ω m² in the ab plane and 7.57 along c, with a harmonic mean of 17.9."]}, "run_times": {"this_property": ["r²SCAN single point with band energies, 3 runs (5 atoms, 384 k-points): from 9 s (bands at 80 k-points) to 17 s (bands at 320 k-points) on 4 vCPUs (AMD EPYC), summing to 36 s.", "BoltzTraP2, band interpolation and Boltzmann transport, 2 runs (5 atoms, 5 bands): 10 s (80 irreducible k-points) and 11 s (184 irreducible k-points) on 4 vCPUs (AMD EPYC).", "Together these used 3.8 vCPU-minutes."]}}